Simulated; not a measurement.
{"formula": "SrFeO3", "space_group": "C2/m", "property": "band gap", "method": {"name": "HSE06, without phonons or spin–orbit coupling", "program": "dft", "known_error": "In our tests on 44 magnetic insulators of 3d metals, HSE06 missed the measured gap, mostly an edge of absorption, by 0.7 eV on average, and was usually too wide."}, "notes": ["Whether the gap is direct is judged in the zone of the magnetic cell, which is twice as large as the crystal's primitive cell and folds its bands.", "Excitations within a partly filled d shell can absorb light far below this gap.", "The remaining notes are on the crystal's structure and ground state.", "r²SCAN+U can choose the wrong magnetic order, or give one to a crystal that really has none."], "values": {"band_gap_eV": 3.78, "gap_type": "indirect", "least_direct_gap_eV": 3.82, "sizes_of_the_largest_moments_within_atomic_spheres_μB": {"Fe": 3.78, "O": 0.23}}, "measured": ["Measured on SrFeO3 (Pm-3m): band gap 0.0 eV (film, ellipsometry).", "Measured on SrFeO3 (perovskite, Pm-3m): ordered moment 2.7 μB (for Fe, 77 K, helical spin structure).", "Measured on SrFeO3 (Pm-3m): ordered moment 0.3 μB (for O, approximate value, neutron diffraction).", "Measured on SrFeO3 (cubic perovskite, Pm-3m): ordered moment 2.7 μB (for Fe, 77 K, stoichiometric, helical order).", "Measured on SrFeO3 (Pm-3m): ordered moment 2.96 μB (for Fe, at 2 K, by neutron diffraction, on a single crystal)."], "structure": {"cell": {"a": 12.331, "b": 3.792, "c": 6.421, "beta": 106.41}, "sites": [["Sr", "4i", 0.1228, 0, 0.3314], ["Fe", "4i", 0.3412, 0, 0.1283], ["O", "4i", 0.1736, 0, 0.9765], ["O", "4i", 0.339, 0, 0.4137], ["O", "4i", 0.4954, 0, 0.8829]], "relaxed_in": "r²SCAN+U (U = 2.5 eV on Fe)", "starting_structure": "a calculated one from the Alexandria database"}, "ground_state": {"method": "r²SCAN+U", "program": "dft", "energy_above_hull_meV_per_atom": 148, "band_gap_eV": 2.69, "magnetic_order": "antiferromagnetic"}, "notes_on_the_results": {"notes": ["The remaining notes are on the crystal's structure and ground state.", "The crystal lies 148 meV per atom above another structure of this formula, one from the Materials Project in space group Pm-3m."]}, "run_times": {"this_property": ["HSE06 single point with band energies (20 atoms, 36 k-points, bands at 8 k-points, spin-polarised): 58 s on 16 vCPUs (AMD EPYC)."]}}